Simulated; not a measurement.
{"series": "Reduction of W(VI) with 4 × fluoride, at a net charge of q, to W(V), with no proton", "what_changes": "the net charge q, by protons", "about": "These values are gathered from the members' own records, and the series may have further members that aren't given here. A pair of members is compared in the methods that have both. The methods disagree on it if two put it in opposite orders, each by more than any stated margin, and it's otherwise too close to tell if one is within that margin. Signs are counted likewise. A percentage is null where the mean size is within the margin. Agreement between methods doesn't show that they're right.", "quantities": [{"quantity": "standard potential against the hydrogen electrode, in V, with 12 outer waters", "methods_and_checks": ["Single points in def2-TZVPD and SMD water, with any CCSD(T) in a local approximation (DLPNO) and near its basis limit, on B3LYP-D4's structures and vibrations of the lowest forms that a learned potential proposed, at 25 °C. Any CCSD(T) has ωB97M-V's outer waters. All methods share their arrangements, which scatter by about 6 kJ/mol a solute, so small differences between members may be chance. Against 76 potentials that were measured, or follow from measured constants, ωB97M-V's values with 12 outer waters were 0.20 V off on average (34% of their mean size), with a mean error of +0.12. The other methods' average misses were: PBE0-D3(BJ) 0.19, r²SCAN-D4 0.31, CCSD(T) 0.08 (on 12). Between like-charged cases that differ only in the ion or the ligand, the 104 changes were off by 35% of their measured mean size, and 96% of the 83 of 0.2 V or more had the right sign. Within one oxidation state, the 46 changes were off by 14% of their measured mean size, and 100% of the 35 of 0.2 V or more had the right sign. The check of ωB97M-V, whose marks were 0.3 V, 50% and 85%, was passed."], "members": [{"member": "q = 0", "note": "[WOF₄(H₂O)] + e⁻ ⇌ [WOF₄(H₂O)]⁻.", "ωB97M-V": 0.21, "PBE0-D3(BJ)": 0.11, "r²SCAN-D4": -0.2}, {"member": "q = −1", "note": "[WOF₄(OH)]⁻ + e⁻ ⇌ [WOF₄(OH)]²⁻.", "ωB97M-V": -0.15, "PBE0-D3(BJ)": -0.29, "r²SCAN-D4": -0.54}, {"member": "q = −2", "note": "[WO₂F₄]²⁻ + e⁻ ⇌ [WO₂F₄]³⁻.", "ωB97M-V": -1.23, "PBE0-D3(BJ)": -1.28, "r²SCAN-D4": -1.47}], "agreement": {"margin": 0.05, "all methods": {"on_each_member's_sign": {"agree": 2, "disagree": 1}, "on_each_pair's_order": {"agree": 3, "disagree": 0}}, "PBE0-D3(BJ) against ωB97M-V": {"on_each_member's_sign": {"agree": 3, "disagree": 0}, "on_each_pair's_order": {"agree": 3, "disagree": 0}, "mean_difference": -0.0967, "mean_absolute_difference_as_percent_of_the_mean_size": 18.2, "mean_absolute_difference_in_changes_between_members_as_percent_of_their_mean_size": 6.2}, "r²SCAN-D4 against ωB97M-V": {"on_each_member's_sign": {"agree": 2, "disagree": 1}, "on_each_pair's_order": {"agree": 3, "disagree": 0}, "mean_difference": -0.347, "mean_absolute_difference_as_percent_of_the_mean_size": 65.4, "mean_absolute_difference_in_changes_between_members_as_percent_of_their_mean_size": 11.8}}}, {"quantity": "standard potential against the hydrogen electrode, in V, with no outer waters", "methods_and_checks": ["Single points in def2-TZVPD and SMD water, with any CCSD(T) in a local approximation (DLPNO) and near its basis limit, on B3LYP-D4's structures and vibrations of the lowest forms that a learned potential proposed, at 25 °C. Each species' form was chosen by ωB97M-V, allowing for outer waters, and so needn't be its lowest without them, or in another method. Against 76 potentials that were measured, or follow from measured constants, ωB97M-V's values with no outer waters were 0.47 V off on average (83% of their mean size), with a mean error of +0.43. The other methods' average misses were: PBE0-D3(BJ) 0.36, r²SCAN-D4 0.27, LC-ωPBE-D3(BJ) 0.44, CCSD(T) 0.29 (on 12). Between like-charged cases that differ only in the ion or the ligand, the 104 changes were off by 29% of their measured mean size, and 99% of the 83 of 0.2 V or more had the right sign. Within one oxidation state, the 46 changes were off by 18% of their measured mean size, and 100% of the 35 of 0.2 V or more had the right sign. The check of ωB97M-V, whose marks were 0.3 V, 50% and 85%, was missed."], "members": [{"member": "q = 0", "note": "[WOF₄(H₂O)] + e⁻ ⇌ [WOF₄(H₂O)]⁻.", "ωB97M-V": 0.15, "PBE0-D3(BJ)": -0.11, "r²SCAN-D4": -0.4, "LC-ωPBE-D3(BJ)": 0.04}, {"member": "q = −1", "note": "[WOF₄(OH)]⁻ + e⁻ ⇌ [WOF₄(OH)]²⁻.", "ωB97M-V": -0.49, "PBE0-D3(BJ)": -0.77, "r²SCAN-D4": -1.05, "LC-ωPBE-D3(BJ)": -0.58}, {"member": "q = −2", "note": "[WO₂F₄]²⁻ + e⁻ ⇌ [WO₂F₄]³⁻.", "ωB97M-V": -1.89, "PBE0-D3(BJ)": -2.16, "r²SCAN-D4": -2.37, "LC-ωPBE-D3(BJ)": -2.01}], "agreement": {"margin": 0.05, "all methods": {"on_each_member's_sign": {"agree": 2, "disagree": 1}, "on_each_pair's_order": {"agree": 3, "disagree": 0}}, "PBE0-D3(BJ) against ωB97M-V": {"on_each_member's_sign": {"agree": 2, "disagree": 1}, "on_each_pair's_order": {"agree": 3, "disagree": 0}, "mean_difference": -0.27, "mean_absolute_difference_as_percent_of_the_mean_size": 32.0, "mean_absolute_difference_in_changes_between_members_as_percent_of_their_mean_size": 1.0}, "r²SCAN-D4 against ωB97M-V": {"on_each_member's_sign": {"agree": 2, "disagree": 1}, "on_each_pair's_order": {"agree": 3, "disagree": 0}, "mean_difference": -0.53, "mean_absolute_difference_as_percent_of_the_mean_size": 62.8, "mean_absolute_difference_in_changes_between_members_as_percent_of_their_mean_size": 3.9}, "LC-ωPBE-D3(BJ) against ωB97M-V": {"on_each_member's_sign": {"agree": 2, "disagree": 0, "too_close_to_tell": 1}, "on_each_pair's_order": {"agree": 3, "disagree": 0}, "mean_difference": -0.107, "mean_absolute_difference_as_percent_of_the_mean_size": 12.6, "mean_absolute_difference_in_changes_between_members_as_percent_of_their_mean_size": 1.5}}}]}